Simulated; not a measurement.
{"formula": "Sc2Ir5GaB2", "space_group": "P4/mbm", "property": "plasma frequency and Fermi velocity", "method": {"name": "r²SCAN", "program": "The DFT code and BoltzTraP2 26.3.1", "known_error": "In our tests on 28 metals, its plasma frequencies missed the measured ones by 13% in the median and were mostly too high, most of all in the magnets Fe and FeSn, at 1.7 and 2.6 times the measured."}, "notes": ["BoltzTraP2 interpolated the bands from 1344 irreducible k-points. The sums over the Fermi surface are at 300 K, without spin–orbit coupling. The plasma frequency is Drude's, unscreened. All electrons are taken to have one mean free path λ, which isn't calculated. Correlations that make electrons heavier are left out."], "caution": "Some of these results are doubtful; see the notes after them.", "structure": {"cell": {"a": 9.366, "c": 3.038}, "sites": [["Sc", "4g", 0.176, 0.676, 0], ["Ir", "2c", 0, 0.5, 0.5], ["Ir", "8j", 0.0702, 0.2163, 0.5], ["Ga", "2a", 0, 0, 0], ["B", "4g", 0.3756, 0.8756, 0]], "relaxed_in": "r²SCAN", "starting_structure": "a calculated one from the Materials Project"}, "values": {"plasma_frequency_eV": 1.67, "rms_fermi_velocity_1e5_m_per_s": 3.51, "resistivity_times_mean_free_path_1e-16_ohm_m2": 73.2, "lowest_plasma_frequency_eV": 0.71, "highest_plasma_frequency_eV": 2.71, "resistivity_times_mean_free_path_along_best_axis_1e-16_ohm_m2": 31.0, "resistivity_times_mean_free_path_along_worst_axis_1e-16_ohm_m2": 229}, "ground_state": {"method": "r²SCAN", "program": "dft", "energy_above_hull_meV_per_atom": 0, "magnetic_order": "none"}, "notes_on_the_results": {"notes": ["The plasma frequency is 0.71 eV in the ab plane and 2.71 along c, with a root mean square of 1.67. On their own k-mesh, these sums have 0.12 states per eV and atom at the Fermi level.", "The resistivity times λ is 229 × 10⁻¹⁶ Ω m² in the ab plane and 31.0 along c, with a harmonic mean of 73.2.", "Its free electrons move almost only along one direction. Such a metal often opens a gap by a Peierls distortion, which needs a larger cell or less symmetry than the relaxation allows.", "The remaining notes are on the crystal's structure and ground state.", "The ground state's bands, in r²SCAN, touch or overlap only slightly, and that functional can close a real gap."]}, "run_times": {"this_property": ["r²SCAN single point with band energies, 10 runs (20 atoms, 162 k-points): from 10 s (bands at 45 k-points) to 59 s (bands at 672 k-points) on 16 vCPUs (AMD EPYC), summing to 5.8 min.", "BoltzTraP2, band interpolation and Boltzmann transport, 5 runs (20 atoms): from 2 s (12 bands, 96 irreducible k-points) to 16 s (12 bands, 1,344 irreducible k-points) on 4 vCPUs (AMD EPYC), summing to 30 s.", "Together these used 95 vCPU-minutes."]}}